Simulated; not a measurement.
{"molecule": "Ru(acac)2", "what": "The cross section and rate for the ionisation of bis(acetylacetonato)ruthenium by electrons, with its polarisability, in the gas", "formula": "C10H14O4Ru", "ligands": {"acac": "acetylacetonato"}, "about": "Each species is calculated as one molecule in vacuum, in its lowest form found. Molecules are chosen to fill series, and some have never been made.", "series": ["The ions of M(acac)2, in the gas", "The ions of RuX2, in the gas", "The ions of Ru(acac)ₙ, in the gas", "The ions of Ru(acac)2(CO)ₙ, in the gas"], "method": {"structure": "The lowest form found of the neutral, a triplet, from starts that the learned potential OrbMol-v2 proposed. It was relaxed in ωB97X-D3(BJ), in PySCF.", "cross_section": "The binary-encounter-Bethe (BEB) model of Kim and Rudd (Phys. Rev. A 50, 3954), a formula with no fitted constant, on the binding and kinetic energies of Hartree–Fock orbitals from PySCF 2.15.1. Those are in def2-TZVP. The level with the largest share (94%) of the orbital that ωB97X-D3(BJ)'s ion lacks is moved to ωB97M-V's vertical ionisation energy, as is any that lies above that, and the others keep Hartree–Fock's energies, which are often too deep. The rates depend strongly on those levels, so they're rougher than the peak. It's the total over all the ions that a collision gives, but leaves out excitation followed by autoionisation. Orbitals of like energies are listed together. Atoms beyond Ne have that basis uncontracted, and SBKJC core potentials, after Huo and Kim (Chem. Phys. Lett. 319, 576). Ionisation from those cores is left out.", "on_G₀W₀'s_levels": "The same sum, on ωB97X-D3(BJ)'s orbitals in that basis, with their binding energies from PySCF's G₀W₀ (density-fitted, by analytic continuation), and with no level moved. Each estimates a band of the photoelectron spectrum, without spin–orbit coupling, though beyond about 20 eV a real band often breaks up into satellites. Levels that DFT puts deeper than 40 eV only keep DFT's energies, and are marked so. A level's make-up is Löwdin's, in the free atoms' orbitals. Each spin has levels of its own, which only roughly stand for the ion's multiplets.", "dipole_and_polarisability": "ωB97M-V without its VV10 term, in PySCF, with all electrons in x2c-TZVPPall and diffuse functions. The polarisability is the electronic part alone, from the dipole in small static fields."}, "checks_against_measurements": ["On 1 measured peak cross section of a transition metal's compound, BEB on Hartree–Fock's levels is off by 0.30 Å² (2.0%), but that is too few to judge. BEB on G₀W₀'s levels is off by 9.7%.", "The rates, and the cross sections away from the peak, aren't checked.", "On 23 measured first photoelectron bands of transition metals' compounds (mostly closed shells), G₀W₀ is off by a mean of 0.25 eV (2.6%) and at most 0.7 eV, which passes the limit of 5% that was set beforehand. Their deeper levels aren't checked.", "On 16 measured polarisabilities (of hydrides, halides, three metallocenes and OsO4), ωB97M-V is off by a mean of 0.31 Å³ (3.6%), which passes the limit of 6% that was set beforehand, as do its trends. It had no case like this one, so this counts as unchecked."], "vertical_ionisation_energy_eV": {"ωB97M-V": 6.85, "PBE0-D3(BJ)": 6.55, "r²SCAN-D4": 6.4, "B2GP-PLYP-D3(BJ)": 6.71}, "Hartree–Fock_orbitals_[binding_eV,kinetic_eV,electrons]": [[8.7, 45.0, 1], [9.1, 37.0, 3], [9.2, 74.5, 1, "moved to the ionisation energy"], [9.4, 70.2, 1], [10.1, 68.6, 1], [10.4, 70.9, 1], [11.4, 60.1, 2], [11.5, 72.3, 1], [11.9, 62.6, 1], [12.2, 57.5, 3], [12.4, 59.3, 1], [13.6, 50.3, 3], [13.8, 53.6, 1], [14.2, 39.0, 3], [14.3, 45.0, 2], [14.7, 33.1, 4], [14.7, 40.3, 1], [14.8, 47.0, 2], [15.2, 30.0, 4], [15.4, 39.8, 2], [16.0, 30.9, 3], [16.2, 34.1, 1], [16.2, 47.7, 4], [16.6, 31.5, 3], [16.8, 35.2, 1], [18.0, 37.3, 4], [18.3, 50.2, 2], [18.8, 49.3, 2], [19.3, 54.6, 2], [20.4, 52.4, 2], [21.8, 47.2, 4], [25.9, 37.6, 4], [27.4, 40.1, 4], [28.8, 44.8, 4], [37.2, 70.3, 8], [56.5, 60.8, 1], [57.9, 60.0, 2], [61.6, 60.0, 3], [85.2, 37.4, 1], [88.6, 37.2, 1], [306.5, 435.9, 20], [558.9, 794.4, 8]], "BEB_cross_section_Å²": {"8 eV": 0.0986, "10 eV": 0.594, "12 eV": 1.64, "15 eV": 3.91, "20 eV": 10.2, "30 eV": 20.4, "50 eV": 29.8, "70 eV": 32.4, "100 eV": 32.4, "200 eV": 26.7, "500 eV": 16.2, "1000 eV": 9.95}, "its_peak": {"eV": 83, "Å²": 32.7}, "BEB_rate_coefficient_for_Maxwellian_electrons_m³_per_s": {"kT = 2 eV": {"value": 9.5e-16, "with_the_methods'_highest_and_lowest_ionisation_energies": [9.5e-16, 1.1e-15]}, "kT = 3 eV": {"value": 6.4e-15, "with_the_methods'_highest_and_lowest_ionisation_energies": [6.4e-15, 6.7e-15]}, "kT = 5 eV": {"value": 3.9e-14, "with_the_methods'_highest_and_lowest_ionisation_energies": [3.9e-14, 4e-14]}, "kT = 10 eV": {"value": 2.1e-13, "with_the_methods'_highest_and_lowest_ionisation_energies": [2.1e-13, 2.1e-13]}}, "on_G₀W₀'s_levels": {"G₀W₀_levels_[binding_eV,kinetic_eV,electrons,make-up]": [[6.9, 72.0, 1, "74% Ru 4d, 20% O 2p"], [7.3, 66.6, 1, "82% Ru 4d"], [7.8, 70.7, 1, "67% Ru 4d, 25% O 2p"], [7.9, 58.8, 1, "37% C 2p, 37% O 2p"], [8.2, 68.6, 1, "81% Ru 4d"], [8.7, 41.2, 3, "62% C 2p, 32% O 2p"], [8.9, 68.5, 1, "83% Ru 4d"], [9.7, 54.9, 1, "61% Ru 4d, 35% C 2p"], [9.8, 63.2, 2, "67% O 2p, 28% C 2p"], [10.6, 61.1, 4, "61% O 2p, 25% C 2p"], [11.6, 55.7, 2, "46% O 2p, 23% Ru 4d"], [12.2, 49.6, 2, "57% O 2p, 29% C 2p"], [12.7, 46.2, 2, "45% O 2p, 26% C 2p"], [13.0, 38.8, 3, "43% C 2p, 32% O 2p"], [13.2, 39.4, 1, "38% C 2p, 26% O 2p"], [13.4, 49.9, 2, "43% C 2p, 33% O 2p"], [13.6, 35.2, 4, "55% C 2p, 32% H 1s"], [14.1, 33.0, 2, "56% C 2p, 32% H 1s"], [14.2, 29.9, 2, "56% C 2p, 36% H 1s"], [14.2, 39.0, 2, "49% C 2p, 25% H 1s"], [14.4, 46.4, 4, "51% C 2p, 35% O 2p"], [14.9, 31.8, 7, "57% C 2p"], [15.1, 33.3, 1, "57% C 2p, 24% O 2p"], [16.0, 36.0, 4, "55% C 2p"], [16.3, 50.7, 2, "45% O 2p, 37% C 2p"], [16.6, 50.0, 2, "40% O 2p, 39% C 2p"], [17.1, 55.3, 2, "36% O 2p, 22% C 2p"], [17.9, 53.2, 2, "47% O 2p"], [19.2, 47.7, 4, "38% C 2p, 27% C 2s"], [22.5, 38.6, 4, "44% C 2s, 30% C 2p"], [23.8, 41.1, 4, "48% C 2s, 22% C 2p"], [24.5, 45.7, 4, "54% C 2s, 22% C 2p"], [31.3, 71.0, 8, "58% O 2s"], [51.8, 60.4, 3, "99% Ru 4p", "DFT's"], [53.6, 60.4, 3, "99% Ru 4p", "DFT's"], [75.5, 37.6, 1, "98% Ru 4s", "DFT's"], [77.0, 37.5, 1, "98% Ru 4s", "DFT's"], [280.4, 435.5, 20, "99% C 1s", "DFT's"], [522.9, 793.8, 8, "100% O 1s", "DFT's"]], "BEB_cross_section_Å²": {"8 eV": 0.168, "10 eV": 1.32, "12 eV": 3.12, "15 eV": 6.79, "20 eV": 15.0, "30 eV": 26.8, "50 eV": 36.9, "70 eV": 39.4, "100 eV": 38.8, "200 eV": 31.5, "500 eV": 18.8, "1000 eV": 11.5}, "its_peak": {"eV": 78, "Å²": 39.5}, "BEB_rate_coefficient_for_Maxwellian_electrons_m³_per_s": {"kT = 2 eV": 1.8e-15, "kT = 3 eV": 1.1e-14, "kT = 5 eV": 5.9e-14, "kT = 10 eV": 2.8e-13}, "agreement": "Its first level, at 6.93 eV, is 1% above ωB97M-V's vertical ionisation energy. Its peak is 21% above that on Hartree–Fock's levels, and its rate at kT = 3 eV is 68% above theirs."}, "in_ωB97M-V": {"dipole_moment_D": 0.0, "mean_polarisability_Å³": 27.3}, "atoms_in_ωB97X-D3(BJ)_Å": "Ru 0.000 0.000 0.000; C -0.966 3.177 2.733; C -1.151 1.941 1.885; O -0.119 1.594 1.222; C -2.393 1.282 1.882; C -2.706 0.126 1.145; C -4.091 -0.467 1.242; O -1.913 -0.504 0.370; H -0.670 4.015 2.083; H -0.140 3.006 3.440; H -1.874 3.447 3.288; H -3.182 1.704 2.504; H -4.540 -0.495 0.238; H -4.011 -1.508 1.592; H -4.744 0.098 1.920; C 4.091 0.466 -1.241; C 2.706 -0.126 -1.144; O 1.914 0.502 -0.368; C 2.393 -1.282 -1.882; C 1.150 -1.940 -1.887; C 0.965 -3.176 -2.734; O 0.118 -1.593 -1.224; H 4.540 0.493 -0.236; H 4.745 -0.099 -1.918; H 4.013 1.507 -1.590; H 3.182 -1.704 -2.504; H 0.142 -3.003 -3.444; H 1.874 -3.448 -3.287; H 0.665 -4.013 -2.086", "run_times": ["ωB97X-D3(BJ) relaxations of a neutral species, with its vibrations, and its single points in four functionals and with spin–orbit coupling, and its ions at that structure, its Hartree–Fock orbitals and its dipole in small fields, in PySCF (29 atoms): 6,361 s on 16 vCPUs (AMD EPYC).", "ωB97X-D3(BJ) single points of a neutral and its cation, with the neutral's Hartree–Fock orbitals and G0W0 levels, in PySCF (29 atoms): 1,071 s on 32 vCPUs (Intel Xeon)."]}